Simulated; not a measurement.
{"formula": "BaAu4Bi2", "space_group": "I4/mmm", "property": "plasma frequency and Fermi velocity", "method": {"name": "r²SCAN+rVV10", "program": "The DFT code and BoltzTraP2 26.3.1", "known_error": "In our tests on 28 metals, its plasma frequencies missed the measured ones by 13% in the median and were mostly too high, most of all in the magnets Fe and FeSn, at 1.7 and 2.6 times the measured."}, "notes": ["BoltzTraP2 interpolated the bands from 726 irreducible k-points. The sums over the Fermi surface are at 300 K, without spin–orbit coupling. The plasma frequency is Drude's, unscreened. All electrons are taken to have one mean free path λ, which isn't calculated. Correlations that make electrons heavier are left out."], "values": {"plasma_frequency_eV": 5.44, "rms_fermi_velocity_1e5_m_per_s": 8.69, "resistivity_times_mean_free_path_1e-16_ohm_m2": 15.3, "lowest_plasma_frequency_eV": 5.33, "highest_plasma_frequency_eV": 5.49, "resistivity_times_mean_free_path_along_best_axis_1e-16_ohm_m2": 15.2, "resistivity_times_mean_free_path_along_worst_axis_1e-16_ohm_m2": 15.4}, "structure": {"cell": {"a": 7.445, "c": 6.289}, "sites": [["Ba", "2a", 0, 0, 0], ["Au", "8h", 0.313, 0.313, 0], ["Bi", "4d", 0, 0.5, 0.25]], "relaxed_in": "r²SCAN+rVV10", "starting_structure": "a calculated one from the Alexandria database"}, "ground_state": {"method": "r²SCAN+rVV10", "program": "dft", "energy_above_hull_meV_per_atom": 137, "magnetic_order": "none"}, "notes_on_the_results": {"notes": ["The plasma frequency is 5.49 eV in the ab plane and 5.33 along c, with a root mean square of 5.44. On their own k-mesh, these sums have 0.37 states per eV and atom at the Fermi level.", "The resistivity times λ is 15.2 × 10⁻¹⁶ Ω m² in the ab plane and 15.4 along c, with a harmonic mean of 15.3."]}, "run_times": {"this_property": ["r²SCAN+rVV10 single point with band energies (7 atoms, 256 k-points, bands at 59 k-points): 38 s on 4 vCPUs (Intel Xeon).", "r²SCAN+rVV10 single point with band energies, 6 runs (7 atoms, 256 k-points): from 10 s (bands at 126 k-points) to 19 s (bands at 320 k-points) on 16 vCPUs, summing to 86 s.", "BoltzTraP2, band interpolation and Boltzmann transport, 4 runs (7 atoms, 5 bands): from 8 s (126 irreducible k-points) to 18 s (726 irreducible k-points) on 4 vCPUs (AMD EPYC), summing to 45 s.", "Together these used 28 vCPU-minutes."]}}